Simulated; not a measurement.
{"formula": "Ce3Pd3Bi4", "space_group": "I-43d", "property": "magnetic ground state among collinear orders", "method": {"name": "r²SCAN+rVV10", "program": "dft", "known_error": "On compounds of Ce, Yb and the actinides in our tests, it told rightly whether a magnet has a net moment or is an antiferromagnet in 29 of 41, and gave moments to 30 of 43 that have no magnetic order."}, "notes": ["The moments are spins alone, and a site's is that within a sphere whose radius is about 0.4 of its atom's shortest bond.", "The values with spin–orbit coupling rest on a further run, with no atom moved and the spins started along c. All the others leave it out. A small change in Ce's spin doesn't show that the coupling matters little.", "The polarisation is averaged over about 0.1 eV.", "r²SCAN leaves the 4f electron of trivalent Ce at the Fermi level, which can make an insulator a metal. A partly filled 4f shell has several states in r²SCAN, and a calculation can end in one that is up to 0.1 eV per atom above the lowest.", "r²SCAN+rVV10 can give a metal moments that are too large, or that the real one lacks, and can choose the wrong order.", "The moment on Ce is the spin alone, without the orbital moment, which opposes the spin and is usually larger."], "caution": "Some of these results are doubtful; see the notes after them.", "structure": {"cell": {"a": 10.039}, "sites": [["Ce", "12a", 0.375, 0, 0.25], ["Pd", "12b", 0.875, 0, 0.25], ["Bi", "16c", 0.0843, 0.0843, 0.0843]], "relaxed_in": "r²SCAN+rVV10", "starting_structure": "a calculated one from the Materials Project"}, "values": {"magnetic_order": "ferrimagnetic", "kind_of_order_is_decided_in_this_method": false, "net_moment_μB_per_formula_unit": 0.81, "magnetisation_T": 0.037, "site_moments_μB": {"Ce": [0.86, -0.88]}, "spin_polarisation_at_fermi_level_percent": 13, "with_spin_orbit": {"sizes_of_spin_moments_μB": {"Ce": 0.86}, "net_spin_moment_μB_per_formula_unit": 0.79}, "without_it_on_the_same_k_points": {"sizes_of_spin_moments_μB": {"Ce": 0.86}, "net_spin_moment_μB_per_formula_unit": 0.81}, "list_of_orders": [{"order": "the ground state's order (spins opposed in half of the Ce–Ce pairs at 4.68 Å and 2/3 at 5.60 Å)", "energy_meV_per_magnetic_atom": -67}, {"order": "spins opposed in 2/3 of the Ce–Ce pairs at 4.68 Å and half at 5.60 Å", "energy_meV_per_magnetic_atom": -65}, {"order": "spins opposed in half of the Ce–Ce pairs at 4.68 Å and half at 5.60 Å", "energy_meV_per_magnetic_atom": -64}, {"order": "spins opposed in 2/3 of the Ce–Ce pairs at 4.68 Å and 1/3 at 5.60 Å", "energy_meV_per_magnetic_atom": -64}, {"order": "parallel spins", "energy_meV_per_magnetic_atom": 0}]}, "ground_state": {"method": "r²SCAN+rVV10", "program": "dft", "energy_above_hull_meV_per_atom": 12}, "notes_on_the_results": {"notes": ["By their coarse meshes of k-points, the list's energies can be several meV off.", "The magnetic order is undecided, since the lowest states are too close to rank with confidence. One of them has opposed spins and no net moment, and the values are for another. Spins are opposed in half of the Ce–Ce pairs at 4.70 Å and in 2/3 at 5.61 Å.", "This is the lowest state found from nine collinear starts. The list's distances and energies, per Ce, are from rougher runs with fewer k-points, on the structure relaxed from parallel spins. With the two compared states relaxed and with the full k-points, this state lies 69 meV per Ce below parallel spins. The list leaves out further states, from −63 up.", "Started afresh as the opposed orders were, parallel spins lie at −59 meV per Ce too, with another filling of the orbitals. So the differences from parallel spins in the list aren't couplings of the spins, and the order is in doubt.", "In its magnetic order, a distortion shifts atoms by up to 0.01 Å, which is averaged out in the structure that is given."]}}